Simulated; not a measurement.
{"formula": "CaCrOTe2", "space_group": "C2/m", "property": "electric field gradients and quadrupole couplings", "method": {"name": "r²SCAN", "program": "dft", "known_error": "In our tests on 74 crystals, none a known magnet or with a U, 83 quadrupole couplings lay typically 10% from the measured ones, but small ones can be far off, and in four salts with nearly degenerate d orbitals Fe's Mössbauer splittings were mostly 1.6 to 3 times too large."}, "notes": ["The gradients are for atoms at rest. Vzz is the tensor's principal value of largest size. A coupling is the size of eQVzz/h, for the isotope's tabulated quadrupole moment Q (Stone, IAEA, INDC(NDS)-0833, 2021). A site's number counts its element's sites in the structure's order.", "Spin–orbit coupling is left out, which can move the gradients at and beside Te. In our tests it moved some heavy elements' by next to nothing, and Bi's in Bi₂Se₃ by over half.", "The gradients are those of the magnetic state, whose order, uneven filling of the orbitals or slight distortion can give a site a gradient or an asymmetry that the structure's symmetry forbids. Where it makes a site's atoms differ, the largest is given. An NQR line leaves out the hyperfine field of that order, which would split it.", "The remaining notes are on the crystal's structure and ground state.", "r²SCAN can give a metal moments that are too large, or that the real one lacks, and can choose the wrong order."], "caution": "Some of these results are doubtful; see the notes after them.", "structure": {"cell": {"a": 12.191, "b": 3.821, "c": 9.328, "beta": 92.49}, "sites": [["Ca", "4i", 0.2154, 0, 0.3578], ["Cr", "2a", 0, 0, 0], ["Cr", "2d", 0, 0.5, 0.5], ["O", "4i", 0.3457, 0, 0.5421], ["Te", "4i", 0.0564, 0, 0.7147], ["Te", "4i", 0.3499, 0, 0.9348]], "relaxed_in": "r²SCAN", "starting_structure": "a calculated one, made by putting other elements into a structure from the Materials Project or the Crystallography Open Database and relaxing it with the learned potential PET-OMat"}, "values": {"sites": {"Ca": {"Vzz_1e21_V_per_m2": -3.25, "asymmetry": 0.97, "isotope": "43Ca", "quadrupole_coupling_size_MHz": 3.2, "highest_NQR_line_MHz": 0.617}, "Cr1": {"Vzz_1e21_V_per_m2": 2.04, "asymmetry": 0.46, "isotope": "53Cr", "quadrupole_coupling_size_MHz": 7.4, "highest_NQR_line_MHz": 3.83}, "Cr2": {"Vzz_1e21_V_per_m2": -13.5, "asymmetry": 0.01, "isotope": "53Cr", "quadrupole_coupling_size_MHz": 48.8, "highest_NQR_line_MHz": 24.4}, "O": {"Vzz_1e21_V_per_m2": 3.15, "asymmetry": 0.04, "Vzz_axis": "towards a neighbouring Cr", "isotope": "17O", "quadrupole_coupling_size_MHz": 1.95, "highest_NQR_line_MHz": 0.585}, "Te1": {"Vzz_1e21_V_per_m2": -25.1, "asymmetry": 0.13}, "Te2": {"Vzz_1e21_V_per_m2": 28.6, "asymmetry": 0.89}}}, "ground_state": {"method": "r²SCAN", "program": "dft", "energy_above_hull_meV_per_atom": 204, "magnetic_order": "antiferromagnetic"}, "notes_on_the_results": {"notes": ["By Löwdin's projections, O's p orbital along the axis of Vzz holds 1.64 electrons, and the two across it 1.71 each on average. These counts move charge from anions to cations, so they compare only between sites with like neighbours, and to about 0.03 electron. In our tests an imbalance of under 0.2 electron followed the gradient poorly.", "At Ca, Cr1, Cr2, Te1 and Te2, a coarser mesh of k-points may change the gradient by up to a quarter, or by 0.04 × 10²¹ V/m² where it is small.", "Where the asymmetry is near 1, Vzz's sign and axis say little."]}, "run_times": {"this_property": ["r²SCAN single point with electric field gradients, 2 runs (20 atoms, spin-polarised): 49 s (216 k-points) and 81 s (440 k-points) on 16 vCPUs (AMD EPYC).", "r²SCAN single point (20 atoms, 216 k-points, spin-polarised): 60 s on 16 vCPUs (AMD EPYC).", "Together these used 51 vCPU-minutes."]}}